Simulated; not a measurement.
{"formula": "In4Se3", "space_group": "Pnnm", "property": "point defect", "of": {"defect": "As on Se's site", "site": ["Se", "4g", 0.3484, 0.0957, 0]}, "method": {"name": "HSE06 supercell at one k-point, with the atoms held where r²SCAN+rVV10 left them after a search in PBEsol, and corrected for its size", "program": "VASP 6.6.1, with our DFT code for the band gap and the permittivities, and pydefect 0.10.1 for the correction", "known_error": "Only two deep acceptors' levels were checked, which were 0.06 and 0.13 eV deeper than measured."}, "notes": ["Only the nearest neighbours are listed, so longer bonds may be left out.", "A shallow level's depth isn't the hybrid's own, since the model takes its mass and permittivity from the study in r²SCAN."], "caution": "Some of these results are doubtful; see the notes after them.", "structure": {"cell": {"a": 12.369, "b": 15.302, "c": 4.099}, "sites": [["In", "4g", 0.0251, 0.1865, 0], ["In", "4g", 0.1048, 0.4253, 0], ["In", "4g", 0.1434, 0.0327, 0], ["In", "4g", 0.1607, 0.7099, 0], ["Se", "4g", 0.3432, 0.4241, 0], ["Se", "4g", 0.3484, 0.0957, 0], ["Se", "4g", 0.3609, 0.7704, 0]], "relaxed_in": "r²SCAN+rVV10", "starting_structure": "a calculated one from the Materials Project"}, "values": {"host_band_gap_eV": 0.6, "stable_charges": [0, -1], "transition_levels": [{"charges": "0/-1", "above_valence_band_eV": 0.0, "below_conduction_band_eV": 0.6, "kind": "shallow acceptor"}]}, "ground_state": {"method": "r²SCAN+rVV10", "program": "our DFT code", "energy_above_hull_meV_per_atom": 9, "magnetic_order": "none"}, "notes_on_the_results": {"notes": ["Charges from +1 to −1 were calculated, in a supercell of 84 atoms whose images lie 12.3 Å apart. There, at one mean-value k-point, away from Γ, VASP relaxed ten defect structures with PBEsol, and then, with r²SCAN+rVV10, the best at each charge that the defect held. A relaxation stops, often at its first step in the second functional, once it is predicted to gain under 4 meV more in the first or 8 meV in the second, and that gain is counted. One that runs out of steps may have up to 50 meV left. The size correction (after Kumagai and Oba) uses a static permittivity of 22 to 31 by axis, from our DFT code's perturbation theory with r²SCAN. That functional gives this crystal a direct gap of only 0.44 eV, so the permittivity is a rough one, from a coarse k-mesh that avoids the points of high symmetry. Of three sites it is on the one that is lowest at a charge of −1, by 0.07 and 0.22 eV in PBEsol. Its other charges were started only there, and on another site its levels may differ.", "VASP then ran HSE06 on two of the defect's structures and on the perfect cell, with the atoms held. Those are the states that were stable in r²SCAN or might become so, and the hybrid hasn't tested any other charge. The valence-band top is the perfect cell's highest level, moved by r²SCAN's step from its k-point to the true top, and the gap of 0.6 eV is HSE06's by our DFT code.", "As the Fermi level rises through the gap, the defect's charge goes from 0 to −1. (0/−1) is shallow: no deeper state of its hole was found, and a hydrogen-like model with a calculated band mass of 0.29 free-electron masses binds it by under 0.01 eV. No positive state was found to be stable in the gap.", "Counting from the valence-band top, the study from r²SCAN+rVV10's energies, in the same gap, has (0/−1) shallow, under 0.01 eV from the valence-band top by a hydrogen-like model.", "At a charge of −1, it has 5 In at 2.65 to 3.17 Å, where Se had 4 In at 2.70 to 3.37 Å.", "In HSE06 some of the charge is in a band at a charge of 0, so that state is left out.", "These further numbers aren't settled. A state at a charge of 0 isn't counted, since some of the charge is in a band. If it is counted, then by HSE06's own states, at 0 and −1, (0/−1) lies 0.08 eV inside the valence band. The energy of so spread a hole depends on the cell. At its one k-point, the perfect crystal's highest filled level lies 0.27 eV below the valence-band top, and the hole gains up to 0.06 eV by exchange with itself.", "The remaining notes are on the crystal's structure and ground state.", "In r²SCAN+rVV10, a gap as narrow as this crystal's is often half the real one, or less."]}, "run_times": {"this_property": ["Our DFT code, r²SCAN single point (28 atoms, 12 k-points): 23 s on 4 vCPUs (AMD EPYC).", "Our DFT code, r²SCAN single point (28 atoms, 60 k-points): 19 s on 16 vCPUs (AMD EPYC).", "Our DFT code, r²SCAN single point with band energies, 4 runs (28 atoms, 32 k-points): from 16 s (bands at 7 k-points) to 42 s (bands at 70 k-points) on 16 vCPUs (AMD EPYC), summing to 95 s.", "Our DFT code, r²SCAN single point with band energies (28 atoms, 24 k-points, bands at 4 k-points): 49 s on 4 vCPUs (Intel Xeon Platinum 8488C).", "Our DFT code, HSE06 single point with band energies (28 atoms, 12 k-points, bands at 3 k-points): 3.5 min on 32 vCPUs (Intel Xeon).", "Our DFT code, r²SCAN DFPT permittivity and Born charges with their ground state (28 atoms, 12 k-points): 12 min on 16 vCPUs (AMD EPYC).", "Our DFT code, r²SCAN DFPT Γ-point phonons with their ground state (28 atoms, 12 k-points): 4.1 min on one H100 GPU.", "pydefect, finite-size charge corrections, 10 runs: 2 to 4 s each on 4 vCPUs, summing to 33 s.", "Its runs, timed or not, include those on the perfect crystal, and the semilocal search for the defect's structures."]}}